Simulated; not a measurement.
{"material": "amorphous SiO₂/largely crystalline HfO₂ with an oxide layer of 75% Nb and 25% Lu", "family": "dipole layers between amorphous silica and largely crystalline hafnia", "design": {"dopant": "Lu", "codopant": "Nb", "share": 75}, "added_cations_1e14_per_cm2": {"Lu": 1.81, "Nb": 5.44}, "method": "Learned potentials made this structure. NEP89 quenched the two films, and PET-MAD relaxed them, and then, with every mass set to 25 u, melted the middle of the stack at 5000 K, held it at 3200 K for 4.5 ps, cooled it to 1400 K in 9 ps and then to 100 K, and relaxed it. r²SCAN at 500 eV (PAW, Γ point, dipole correction) then relaxed it for up to 12 steps, towards 0.12 eV/Å. Atoms tagged 0 stayed where the potentials put them, and those tagged 2 moved as one body. The undoped stacks' and crystalline oxides' values were calculated beforehand in the DFT code, with the same PAW files. A threshold shift is the vacuum step of a blank, which is the same stack with a layer of HfO₂, less this stack's.", "check_against_measurements": "This method missed its check: for six elements, differences between mean shifts were 0.32 V off, where 0.25 was allowed and predicting no change gives 0.44. That supports a large change's direction, and not its size. The other quantities are unchecked. No measured shift was compared for Lu. No measured shift was compared for Nb.", "limits": "There is no silicon channel, gate metal or fixed charge, and the layer was put at the interface by hand. The potentials have no explicit long-range electrostatics. PET-MAD's energies favour large dipoles more than r²SCAN's do, so it probably exaggerates differences between layers. The slab's free faces can set its gap. The melt's height is fixed by an assumed volume for each oxide, which the added thickness mostly repeats.", "note": "This is one small glass. Its step scatters from glass to glass by 0.6 to 1.2 V, depending on the layer, so only the mean of many is a prediction. A state's shares are as the DFT code divides it among the atoms, and another division would give other shares.", "zero_of_the_shifts": "The blank only adds HfO₂ to HfO₂, which should shift nothing, yet its vacuum step lies 0.26 ± 0.05 V from that of the stack with no layer, for an unknown cause. So the zero of these shifts is unsure by about that much, and those from the blank were mostly more negative than the measured ones. This layer's mean shift is negative from the blank and positive from the stack with no layer, so the calculation doesn't show which way it moves a threshold.", "threshold_shift_of_all_cells_V": {"mean": -0.07, "standard_error": 0.066, "cells": 128, "mean_from_the_stack_with_no_layer": 0.194}, "r2SCAN": {"vacuum_step_hafnia_less_silica_eV": -1.828, "slab_gap_eV": 3.545, "highest_filled_state_shares": {"Si": 0.03, "O": 0.9, "Hf": 0.0, "Lu": 0.06, "Nb": 0.0}, "lowest_empty_state_shares": {"Si": 0.0, "O": 0.33, "Hf": 0.05, "Lu": 0.0, "Nb": 0.62}, "threshold_shift_V": -0.476, "largest_force_left_eV_per_angstrom": 0.035, "dopants": {"Lu": {"effective_coordination_number": 5.82, "oxygen_bond_angstrom": 2.248, "share_of_its_oxygens_on_Si": 0.54, "share_of_its_oxygens_on_Hf": 0.69}, "Nb": {"effective_coordination_number": 5.01, "oxygen_bond_angstrom": 1.95, "share_of_its_oxygens_on_Si": 0.17, "share_of_its_oxygens_on_Hf": 0.86}}, "Si_O_Si_bridges": 41, "oxygens_on_one_Si": 14, "O_O_bonds": 0}, "structure_from_the_learned_potentials": {"cell_angstrom": [10.5, 10.5, 30.0], "elements": "Si O Si Si Si O O Si O O Si O O O O O Si O Si O O O O Si O Si Si O O O O Si O O O Si Si Si O O O Si Si Si Si O Si O O O O O O Si O O Si O O O O O O O O O Si O O Si O O Hf Hf O O O O Hf O Hf O O O O O O O Hf O O O O Hf Hf O O O Hf Hf O O Hf Hf O O O Hf O O O O O O O Hf Hf O Hf O O O O O O O O Hf O Hf O Hf Hf O O Hf O Hf O Hf O Hf Hf O Lu O O O O O O O O O O Nb O Nb Nb O O Nb O Nb O O Nb Lu O O", "tags": "00010100000110000111010101100011010000111011011010101100001101001110101121222121112211121121222212212221221122112221221111221112121121122122111111111111111111111111111111", "positions_angstrom": [[4.517, 4.554, 6.379], [3.075, 4.313, 7.072], [4.161, 9.939, 6.396], [10.289, 6.598, 13.312], [8.043, 7.101, 6.461], [4.306, 0.404, 10.414], [4.951, 3.144, 5.722], [3.866, 0.668, 8.877], [1.1, 3.578, 8.739], [8.564, 9.489, 8.827], [5.426, 1.963, 6.739], [8.508, 0.707, 10.958], [9.724, 3.59, 10.644], [9.339, 2.092, 8.467], [1.422, 2.11, 6.631], [8.844, 5.83, 5.865], [1.598, 0.598, 7.212], [1.874, 10.112, 15.566], [3.956, 9.814, 11.573], [8.048, 8.658, 11.257], [9.036, 8.365, 6.523], [6.875, 6.273, 12.161], [6.899, 2.22, 7.305], [10.347, 6.367, 16.211], [2.257, 0.732, 8.69], [8.008, 8.623, 12.87], [8.907, 9.724, 10.385], [7.51, 6.721, 7.959], [4.508, 1.939, 8.093], [8.569, 0.456, 6.57], [2.375, 9.54, 11.566], [0.92, 9.1, 12.013], [5.689, 4.797, 7.486], [4.091, 6.914, 14.045], [2.621, 10.382, 6.176], [6.006, 6.187, 8.258], [9.541, 4.578, 6.58], [8.461, 1.982, 7.086], [6.496, 8.426, 13.413], [5.88, 5.901, 9.806], [10.456, 9.426, 10.75], [9.264, 9.726, 7.36], [2.256, 2.9, 13.413], [6.153, 5.146, 11.201], [1.624, 3.633, 7.186], [6.54, 3.641, 11.357], [8.16, 1.201, 12.463], [5.227, 0.574, 5.924], [9.079, 7.668, 13.555], [0.638, 4.596, 6.321], [0.993, 3.468, 12.6], [5.017, 7.252, 7.537], [4.677, 5.303, 12.008], [0.776, 0.367, 14.624], [9.304, 4.631, 8.214], [4.519, 5.859, 5.388], [5.155, 7.275, 5.91], [0.322, 10.137, 7.405], [0.494, 6.128, 14.7], [0.489, 10.09, 13.246], [6.736, 7.377, 5.527], [3.853, 9.504, 17.52], [4.384, 8.617, 5.489], [4.37, 9.854, 8.035], [1.607, 1.816, 14.519], [0.828, 7.515, 12.42], [9.966, 3.704, 12.225], [8.979, 3.137, 6.064], [0.07, 0.145, 20.699], [10.008, 3.449, 9.099], [3.316, 2.263, 12.423], [9.667, 5.255, 12.628], [3.688, 2.933, 23.092], [0.541, 3.997, 18.89], [8.932, 1.522, 22.607], [3.69, 1.56, 24.566], [1.941, 4.051, 22.79], [1.519, 7.99, 18.931], [0.19, 2.936, 23.088], [7.471, 2.786, 21.054], [2.022, 8.682, 17.029], [4.578, 8.315, 11.243], [5.437, 1.522, 22.606], [3.686, 6.82, 24.537], [0.268, 2.644, 17.246], [5.892, 3.977, 17.597], [7.295, 0.353, 20.505], [1.943, 9.307, 22.778], [5.563, 6.825, 20.479], [3.028, 4.079, 14.238], [7.189, 4.381, 24.611], [10.39, 5.521, 20.15], [3.685, 4.378, 24.612], [0.192, 8.191, 23.058], [5.437, 5.529, 24.176], [8.937, 4.048, 22.796], [5.048, 5.0, 19.777], [3.695, 9.617, 24.596], [8.942, 0.266, 24.184], [6.046, 10.459, 14.281], [5.437, 4.048, 22.8], [0.191, 4.381, 24.605], [7.192, 8.187, 23.062], [3.96, 5.361, 15.508], [0.188, 6.82, 24.53], [5.434, 6.776, 22.584], [3.559, 0.043, 20.388], [8.814, 6.794, 20.433], [5.446, 9.305, 22.781], [1.941, 6.78, 22.58], [7.945, 3.417, 16.215], [3.648, 2.568, 20.986], [7.186, 1.563, 24.568], [0.193, 9.618, 24.596], [0.191, 1.562, 24.557], [6.935, 3.985, 19.506], [3.693, 8.188, 23.06], [7.186, 6.821, 24.539], [5.264, 0.985, 20.65], [2.293, 4.925, 19.535], [3.652, 7.476, 20.867], [7.879, 5.485, 18.318], [8.933, 6.777, 22.581], [7.195, 9.618, 24.602], [7.173, 7.996, 21.008], [2.155, 2.457, 18.88], [0.133, 7.994, 20.959], [1.94, 5.529, 24.169], [9.071, 8.194, 18.95], [7.186, 2.934, 23.093], [0.198, 2.692, 20.721], [9.021, 1.724, 16.968], [8.938, 5.528, 24.171], [7.286, 5.501, 20.773], [5.769, 7.77, 18.696], [5.444, 0.266, 24.185], [1.945, 1.524, 22.605], [3.913, 3.648, 18.768], [8.941, 9.306, 22.779], [1.944, 0.266, 24.182], [8.634, 2.805, 18.881], [2.001, 1.292, 20.536], [1.799, 6.661, 20.427], [4.198, 2.009, 17.213], [2.104, 1.512, 16.897], [5.778, 6.335, 16.237], [8.181, 10.233, 13.384], [5.992, 9.181, 15.847], [4.923, 1.604, 14.756], [4.532, 10.124, 13.036], [3.244, 4.432, 17.057], [0.262, 7.89, 16.532], [5.577, 2.344, 19.323], [1.278, 10.358, 18.17], [7.056, 1.063, 16.149], [5.142, 7.14, 12.603], [8.728, 6.226, 15.888], [5.769, 2.455, 16.237], [5.048, 8.169, 17.054], [9.976, 0.692, 15.518], [9.1, 2.461, 12.886], [10.483, 9.318, 19.291], [5.623, 4.079, 15.016], [8.822, 1.404, 20.364], [3.355, 7.194, 16.543], [6.647, 1.5, 12.901], [7.321, 5.206, 16.579], [5.131, 3.095, 12.969], [0.261, 5.328, 17.359], [9.226, 0.413, 18.605]]}, "structure_after_r2SCAN": {"cell_angstrom": [10.5, 10.5, 30.0], "elements": "Si O Si Si Si O O Si O O Si O O O O O Si O Si O O O O Si O Si Si O O O O Si O O O Si Si Si O O O Si Si Si Si O Si O O O O O O Si O O Si O O O O O O O O O Si O O Si O O Hf Hf O O O O Hf O Hf O O O O O O O Hf O O O O Hf Hf O O O Hf Hf O O Hf Hf O O O Hf O O O O O O O Hf Hf O Hf O O O O O O O O Hf O Hf O Hf Hf O O Hf O Hf O Hf O Hf Hf O Lu O O O O O O O O O O Nb O Nb Nb O O Nb O Nb O O Nb Lu O O", "tags": "00010100000110000111010101100011010000111011011010101100001101001110101121222121112211121121222212212221221122112221221111221112121121122122111111111111111111111111111111", "positions_angstrom": [[4.517, 4.554, 6.379], [3.075, 4.313, 7.072], [4.161, 9.939, 6.396], [10.059, 6.706, 13.309], [8.043, 7.101, 6.461], [4.22, 0.456, 10.441], [4.951, 3.144, 5.722], [3.866, 0.668, 8.877], [1.1, 3.578, 8.739], [8.564, 9.489, 8.827], [5.426, 1.963, 6.739], [8.262, 0.797, 10.933], [9.693, 3.619, 10.633], [9.339, 2.092, 8.467], [1.422, 2.11, 6.631], [8.844, 5.83, 5.865], [1.598, 0.598, 7.212], [1.543, 10.29, 15.68], [3.759, 9.943, 11.629], [7.826, 8.767, 11.251], [9.036, 8.365, 6.523], [6.686, 6.473, 12.221], [6.899, 2.22, 7.305], [10.025, 6.49, 16.212], [2.257, 0.732, 8.69], [7.775, 8.725, 12.865], [8.733, 9.813, 10.398], [7.51, 6.721, 7.959], [4.508, 1.939, 8.093], [8.569, 0.456, 6.57], [2.172, 9.729, 11.662], [0.722, 9.255, 12.111], [5.689, 4.797, 7.486], [3.833, 7.042, 14.09], [2.621, 10.382, 6.176], [6.006, 6.187, 8.258], [9.541, 4.578, 6.58], [8.461, 1.982, 7.086], [6.279, 8.571, 13.472], [5.84, 5.958, 9.813], [10.262, 9.566, 10.851], [9.264, 9.726, 7.36], [2.062, 3.043, 13.491], [6.037, 5.307, 11.266], [1.624, 3.633, 7.186], [6.444, 3.815, 11.494], [7.956, 1.316, 12.445], [5.227, 0.574, 5.924], [8.851, 7.777, 13.554], [0.638, 4.596, 6.321], [0.814, 3.645, 12.687], [5.017, 7.252, 7.537], [4.528, 5.451, 12.023], [0.492, 0.554, 14.702], [9.304, 4.631, 8.214], [4.519, 5.859, 5.388], [5.155, 7.275, 5.91], [0.322, 10.137, 7.405], [0.188, 6.193, 14.72], [0.256, 10.239, 13.338], [6.736, 7.377, 5.527], [3.483, 9.684, 17.609], [4.384, 8.617, 5.489], [4.37, 9.854, 8.035], [1.367, 1.979, 14.59], [0.64, 7.662, 12.505], [9.807, 3.812, 12.219], [8.979, 3.137, 6.064], [-0.265, 0.401, 20.822], [10.008, 3.449, 9.099], [3.136, 2.413, 12.507], [9.465, 5.378, 12.558], [3.335, 3.188, 23.212], [0.216, 4.252, 18.984], [8.578, 1.777, 22.727], [3.337, 1.816, 24.686], [1.588, 4.306, 22.91], [1.152, 8.187, 19.014], [-0.164, 3.192, 23.207], [7.094, 3.052, 21.164], [1.656, 8.833, 17.11], [4.338, 8.424, 11.312], [5.084, 1.778, 22.726], [3.333, 7.076, 24.657], [-0.08, 2.824, 17.403], [5.527, 4.181, 17.66], [6.923, 0.605, 20.643], [1.59, 9.563, 22.898], [5.214, 7.065, 20.573], [2.835, 4.212, 14.323], [6.836, 4.636, 24.73], [10.037, 5.779, 20.22], [3.332, 4.634, 24.732], [-0.161, 8.446, 23.178], [5.084, 5.784, 24.296], [8.584, 4.303, 22.915], [4.708, 5.238, 19.858], [3.341, 9.872, 24.716], [8.588, 0.522, 24.304], [5.845, 10.615, 14.32], [5.083, 4.304, 22.92], [-0.162, 4.636, 24.725], [6.838, 8.443, 23.182], [3.679, 5.544, 15.593], [-0.165, 7.076, 24.65], [5.081, 7.031, 22.704], [3.187, 0.311, 20.499], [8.478, 7.06, 20.56], [5.093, 9.561, 22.901], [1.588, 7.036, 22.7], [7.594, 3.517, 16.329], [3.305, 2.82, 21.117], [6.833, 1.818, 24.688], [-0.16, 9.874, 24.716], [-0.162, 1.817, 24.677], [6.581, 4.22, 19.569], [3.34, 8.444, 23.18], [6.833, 7.076, 24.659], [4.882, 1.264, 20.765], [1.953, 5.176, 19.639], [3.301, 7.717, 20.976], [7.552, 5.616, 18.315], [8.58, 7.032, 22.701], [6.842, 9.873, 24.721], [6.821, 8.248, 21.121], [1.838, 2.689, 18.976], [-0.2, 8.255, 21.081], [1.587, 5.784, 24.289], [8.766, 8.408, 19.042], [6.833, 3.19, 23.213], [-0.144, 2.953, 20.833], [8.699, 1.889, 17.083], [8.585, 5.784, 24.291], [6.953, 5.764, 20.804], [5.412, 7.962, 18.776], [5.091, 0.522, 24.305], [1.591, 1.78, 22.725], [3.571, 3.908, 18.825], [8.588, 9.561, 22.899], [1.591, 0.522, 24.302], [8.235, 2.967, 18.986], [1.644, 1.58, 20.662], [1.455, 6.91, 20.534], [3.857, 2.219, 17.243], [1.754, 1.699, 16.997], [5.447, 6.542, 16.336], [7.969, 10.346, 13.368], [5.616, 9.364, 15.878], [4.758, 1.796, 14.793], [4.343, 10.288, 13.08], [2.88, 4.685, 17.145], [-0.054, 8.017, 16.506], [5.204, 2.575, 19.397], [0.887, 10.539, 18.233], [6.746, 1.177, 16.349], [4.92, 7.277, 12.675], [8.411, 6.316, 15.885], [5.489, 2.599, 16.351], [4.693, 8.376, 17.124], [9.681, 0.929, 15.57], [8.939, 2.553, 12.852], [10.14, 9.568, 19.412], [5.4, 4.292, 15.127], [8.44, 1.639, 20.489], [3.021, 7.395, 16.58], [6.468, 1.653, 12.945], [6.967, 5.358, 16.589], [4.957, 3.281, 13.051], [-0.061, 5.505, 17.407], [8.863, 0.603, 18.75]]}, "run_times": ["melt and quench of 2 cells with the learned potential PET-MAD, 64 runs (170 atoms): 2,197 to 5,024 s each on 4 vCPUs (AMD EPYC, Intel Xeon).", "r²SCAN relaxation, 128 runs (170 atoms): 110 to 1,292 s each on 16 vCPUs (AMD EPYC, Intel Xeon).", "HSE06 single point, 4 runs (170 atoms): 473 to 808 s each on 16 vCPUs (AMD EPYC, Intel Xeon)."]}